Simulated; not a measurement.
{"formula": "TlPu2I6", "space_group": "P-31m", "property": "magnetic ground state among collinear orders", "method": {"name": "r²SCAN+rVV10", "program": "dft", "known_error": "On compounds of Ce, Yb and the actinides in our tests, it told rightly whether a magnet has a net moment or is an antiferromagnet in 29 of 41, and gave moments to 30 of 43 that have no magnetic order."}, "notes": ["The moments are spins alone, and a site's is that within a sphere whose radius is about 0.4 of its atom's shortest bond.", "The values with spin–orbit coupling rest on a further run, with no atom moved and the spins started along c. All the others leave it out. A small change in an actinide's spin doesn't show that the coupling matters little.", "A partly filled 5f shell has several states in r²SCAN, and a calculation can end in one that is up to 0.1 eV per atom above the lowest, with another gap and another ranking of the magnetic orders.", "The moments on plutonium are the spins alone, without the orbital moment, which opposes the spin and is usually as large or larger. The real moments on plutonium, and their order, may be quite different, or they may vanish. With five 5f electrons plutonium's real moment is about 1 μB at most, and with six it is zero, so a larger spin here doesn't mean a larger real moment.", "r²SCAN puts the filled 5f levels of plutonium too high and the empty ones too low, so the real gap may be much wider than r²SCAN's, as it was by 1.5 to 2 eV in our tests of three dioxides."], "caution": "Some of these results are doubtful; see the notes after them.", "structure": {"cell": {"a": 7.995, "c": 7.396}, "sites": [["Tl", "1a", 0, 0, 0], ["Pu", "2d", "1/3", "2/3", 0.5], ["I", "6k", 0.3627, 0, 0.2501]], "relaxed_in": "r²SCAN+rVV10", "starting_structure": "a calculated one from the Alexandria database"}, "values": {"magnetic_order": "ferromagnetic", "kind_of_order_is_decided_in_this_method": false, "net_moment_μB_per_formula_unit": 11.0, "magnetisation_T": 0.31, "site_moments_μB": {"Pu": 5.28, "I": -0.04}, "with_spin_orbit": {"sizes_of_spin_moments_μB": {"Pu": 5.11}, "net_spin_moment_μB_per_formula_unit": 10.72}, "without_it_on_the_same_k_points": {"sizes_of_spin_moments_μB": {"Pu": 5.28}, "net_spin_moment_μB_per_formula_unit": 11.0}, "list_of_orders_from_another_structure_or_filling": [{"order": "spins opposed in none of the Pu–Pu pairs at 4.53 Å, all at 4.66 Å and all at 7.40 Å", "energy_meV_per_magnetic_atom": -21}, {"order": "spins opposed in none of the Pu–Pu pairs at 4.53 Å, all at 4.66 Å and none at 7.40 Å", "energy_meV_per_magnetic_atom": -19.9}, {"order": "spins opposed in none of the Pu–Pu pairs at 4.53 Å, none at 4.66 Å and all at 7.40 Å", "energy_meV_per_magnetic_atom": -0.8}, {"order": "parallel spins", "energy_meV_per_magnetic_atom": 0}, {"order": "spins opposed in all of the Pu–Pu pairs at 4.53 Å, none at 4.66 Å and none at 7.40 Å", "energy_meV_per_magnetic_atom": 12.9}]}, "ground_state": {"method": "r²SCAN+rVV10", "program": "dft", "energy_above_hull_meV_per_atom": 21}, "notes_on_the_results": {"notes": ["A run with spin–orbit coupling can settle in several states, so it was started both afresh and from the saved density of a run without the coupling. The start from the density gives the values with the coupling, since it ended 36 meV per Pu atom below the fresh start, which had no gap, or one under 0.05 eV. These starts can't rule out a still lower state. Each run that read the density was on the DFT code, and its time includes a repeat of the run that saved it.", "Opposed spins lay about as low or lower in the rougher runs, and that order may not have been relaxed in the structure by which parallel spins then gained, so the kind of order isn't decided.", "By their coarse meshes of k-points, the list's energies can be several meV off.", "The runs in the list of orders had another structure, spin state or filling of the orbitals than the ground state, so their energies don't measure the coupling of its spins.", "This is the lowest state found from 19 collinear starts. The list's distances and energies, per Pu, are from rougher runs with fewer k-points, on one structure close to the final one. With the two compared states relaxed and with the full k-points, the best other state (spins opposed in none of the pairs at 4.53 Å, all at 4.66 Å and none at 7.40 Å) lies 5.6 meV per Pu higher. The list leaves out further states, from +36 up.", "Parallel spins gain 62 meV per Pu on leaving the crystal's symmetry, under which the electrons share a degenerate level's orbitals equally. That comes from filling some of those orbitals rather than others, together with the distortion, and mostly from the filling if the atoms hardly move.", "Spin–orbit coupling, which the search of orders leaves out, splits an f shell's levels by itself, so the real crystal may gain nothing by distorting.", "A distortion to a lower symmetry strains the crystal by up to 1.3% and shifts atoms by up to 0.03 Å, which is averaged out in the structure that is given. Before that averaging, Pu has 6 I (2 at 3.14, 2 at 3.15 and 2 at 3.17 Å)."]}}